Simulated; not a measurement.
{"formula": "Y2Mo3O12", "space_group": "Pbcn", "property": "infrared spectrum", "method": {"name": "r²SCAN, from the harmonic vibrations at Γ and the Born charges", "program": "dft", "known_error": "In our tests of r²SCAN on 200 measured infrared and Raman lines of 41 crystals, half of the frequencies were within 1.6% and nine in ten within 7%, soft ones worst, but no intensity was compared with a measurement."}, "notes": ["By symmetry, the optical modes are 25Ag + 26B1g + 25B2g + 26B3g, seen in Raman spectra alone; 25B1u + 24B2u + 25B3u, seen in infrared spectra alone; and 25Au, seen in neither.", "Only a few kinds of bond are examined in naming a mode's motion, so it may also stretch others.", "The lines are at their harmonic, transverse frequencies. Stability away from Γ wasn't calculated. Intensities are areas, averaged over directions and for a mole of the formula as it's written. A relative one has the largest as 100, and is null where symmetry forbids the line. Brackets give the direction of the field that is absorbed. Only the main shares of the kinetic energy are given.", "The remaining notes are on the crystal's structure and ground state.", "A real form can lie above another if it is made at high pressure or temperature. DFT can also misrank two forms, as r²SCAN puts rutile above anatase, and hcp Co above bcc.", "In a wide-gap oxide of Ti, V, Nb, Ta, Mo or W, the gap in r²SCAN is typically 0 to 15% below the measured edge of absorption, by our tests."], "caution": "The crystal's structure or ground state is in some doubt; see the notes after the results.", "values": {"infrared_active_lines": 74, "strongest_line_cm-1": 831, "its_intensity_km_per_mol": 4125, "total_intensity_km_per_mol": 16203, "highest_polar_longitudinal_frequency_cm-1": 992, "lines": [{"frequency_cm-1": 30, "symmetry": "B1g", "relative_intensity": null, "raman_active": true, "kinetic_energy": "O 79%, Mo 19%", "motion": "turns MoO₄ groups"}, {"frequency_cm-1": 35, "symmetry": "B3g", "relative_intensity": null, "raman_active": true, "kinetic_energy": "O 53%, Mo 30%, Y 17%"}, {"frequency_cm-1": 40, "symmetry": "B3u (∥ a)", "relative_intensity": 0, "raman_active": false, "kinetic_energy": "Mo 39%, Y 34%, O 27%", "motion": "shifts MoO₄ groups"}, {"frequency_cm-1": 40, "symmetry": "Au", "relative_intensity": null, "raman_active": false, "kinetic_energy": "Mo 36%, O 32%, Y 32%", "motion": "shifts MoO₄ groups"}, {"frequency_cm-1": 42, "symmetry": "Ag", "relative_intensity": null, "raman_active": true, "kinetic_energy": "O 63%, Mo 32%"}, {"frequency_cm-1": 44, "symmetry": "B3g", "relative_intensity": null, "raman_active": true, "kinetic_energy": "O 70%, Mo 17%", "motion": "turns MoO₄ groups"}, {"frequency_cm-1": 44, "symmetry": "B1g", "relative_intensity": null, "raman_active": true, "kinetic_energy": "O 59%, Mo 29%"}, {"frequency_cm-1": 47, "symmetry": "Au", "relative_intensity": null, "raman_active": false, "kinetic_energy": "Mo 36%, O 35%, Y 28%", "motion": "shifts MoO₄ groups"}, {"frequency_cm-1": 48, "symmetry": "B1u (∥ c)", "relative_intensity": 0, "raman_active": false, "kinetic_energy": "Mo 46%, O 37%, Y 17%", "motion": "shifts MoO₄ groups"}, {"frequency_cm-1": 49, "symmetry": "B2g", "relative_intensity": null, "raman_active": true, "kinetic_energy": "O 62%, Mo 33%"}, {"frequency_cm-1": 51, "symmetry": "B1g", "relative_intensity": null, "raman_active": true, "kinetic_energy": "O 90%", "motion": "turns MoO₄ groups"}, {"frequency_cm-1": 56, "symmetry": "B1u (∥ c)", "relative_intensity": 0, "raman_active": false, "kinetic_energy": "O 45%, Mo 41%", "motion": "shifts MoO₄ groups"}, {"frequency_cm-1": 58, "symmetry": "B2g", "relative_intensity": null, "raman_active": true, "kinetic_energy": "O 73%, Y 15%", "motion": "turns MoO₄ groups"}, {"frequency_cm-1": 60, "symmetry": "B3g", "relative_intensity": null, "raman_active": true, "kinetic_energy": "O 39%, Mo 39%, Y 22%", "motion": "shifts MoO₄ groups"}, {"frequency_cm-1": 61, "symmetry": "B3g", "relative_intensity": null, "raman_active": true, "kinetic_energy": "O 78%", "motion": "turns MoO₄ groups"}, {"frequency_cm-1": 64, "symmetry": "B2u (∥ b)", "relative_intensity": 0, "raman_active": false, "kinetic_energy": "O 65%, Mo 29%"}, {"frequency_cm-1": 66, "symmetry": "B1g", "relative_intensity": null, "raman_active": true, "kinetic_energy": "Mo 46%, O 37%, Y 16%", "motion": "shifts MoO₄ groups"}, {"frequency_cm-1": 67, "symmetry": "Ag", "relative_intensity": null, "raman_active": true, "kinetic_energy": "Y 41%, O 40%, Mo 19%"}, {"frequency_cm-1": 67, "symmetry": "B3u (∥ a)", "relative_intensity": 0, "raman_active": false, "kinetic_energy": "O 68%, Mo 29%"}, {"frequency_cm-1": 68, "symmetry": "B1u (∥ c)", "relative_intensity": 0, "raman_active": false, "kinetic_energy": "O 65%, Mo 33%", "motion": "shifts MoO₄ groups"}, {"frequency_cm-1": 71, "symmetry": "B2g", "relative_intensity": null, "raman_active": true, "kinetic_energy": "O 72%", "motion": "turns MoO₄ groups"}, {"frequency_cm-1": 74, "symmetry": "B3u (∥ a)", "relative_intensity": 0, "raman_active": false, "kinetic_energy": "O 50%, Mo 48%", "motion": "shifts MoO₄ groups"}, {"frequency_cm-1": 74, "symmetry": "Ag", "relative_intensity": null, "raman_active": true, "kinetic_energy": "O 38%, Y 34%, Mo 28%"}, {"frequency_cm-1": 76, "symmetry": "Ag", "relative_intensity": null, "raman_active": true, "kinetic_energy": "O 68%, Mo 27%"}, {"frequency_cm-1": 76, "symmetry": "B2u (∥ b)", "relative_intensity": 0, "raman_active": false, "kinetic_energy": "O 75%, Mo 24%", "motion": "turns MoO₄ groups"}, {"frequency_cm-1": 76, "symmetry": "Au", "relative_intensity": null, "raman_active": false, "kinetic_energy": "O 71%, Mo 21%", "motion": "turns MoO₄ groups"}, {"frequency_cm-1": 78, "symmetry": "B3u (∥ a)", "relative_intensity": 0, "raman_active": false, "kinetic_energy": "O 94%", "motion": "turns MoO₄ groups"}, {"frequency_cm-1": 80, "symmetry": "B3g", "relative_intensity": null, "raman_active": true, "kinetic_energy": "Mo 45%, O 42%", "motion": "shifts MoO₄ groups"}, {"frequency_cm-1": 80, "symmetry": "B2g", "relative_intensity": null, "raman_active": true, "kinetic_energy": "Mo 49%, O 36%, Y 15%", "motion": "shifts MoO₄ groups"}, {"frequency_cm-1": 82, "symmetry": "B1g", "relative_intensity": null, "raman_active": true, "kinetic_energy": "Mo 42%, O 33%, Y 25%", "motion": "shifts MoO₄ groups"}, {"frequency_cm-1": 85, "symmetry": "B3g", "relative_intensity": null, "raman_active": true, "kinetic_energy": "O 46%, Mo 44%", "motion": "shifts MoO₄ groups"}, {"frequency_cm-1": 88, "symmetry": "B3u (∥ a)", "relative_intensity": 0, "raman_active": false, "kinetic_energy": "Mo 46%, O 40%", "motion": "shifts MoO₄ groups"}, {"frequency_cm-1": 88, "symmetry": "Ag", "relative_intensity": null, "raman_active": true, "kinetic_energy": "O 55%, Mo 42%", "motion": "shifts MoO₄ groups"}, {"frequency_cm-1": 90, "symmetry": "B2g", "relative_intensity": null, "raman_active": true, "kinetic_energy": "O 66%, Mo 31%"}, {"frequency_cm-1": 90, "symmetry": "B1g", "relative_intensity": null, "raman_active": true, "kinetic_energy": "O 69%, Mo 18%"}, {"frequency_cm-1": 90, "symmetry": "Au", "relative_intensity": null, "raman_active": false, "kinetic_energy": "O 52%, Mo 45%", "motion": "shifts MoO₄ groups"}, {"frequency_cm-1": 92, "symmetry": "B2u (∥ b)", "relative_intensity": 0, "raman_active": false, "kinetic_energy": "O 46%, Mo 38%, Y 16%", "motion": "shifts MoO₄ groups"}, {"frequency_cm-1": 95, "symmetry": "Au", "relative_intensity": null, "raman_active": false, "kinetic_energy": "O 71%, Mo 16%", "motion": "turns MoO₄ groups"}, {"frequency_cm-1": 98, "symmetry": "Ag", "relative_intensity": null, "raman_active": true, "kinetic_energy": "O 71%, Mo 21%", "motion": "turns MoO₄ groups"}, {"frequency_cm-1": 109, "symmetry": "B1g", "relative_intensity": null, "raman_active": true, "kinetic_energy": "O 70%, Mo 25%"}, {"frequency_cm-1": 110, "symmetry": "B1u (∥ c)", "relative_intensity": 0, "raman_active": false, "kinetic_energy": "O 85%", "motion": "turns MoO₄ groups"}, {"frequency_cm-1": 110, "symmetry": "B2g", "relative_intensity": null, "raman_active": true, "kinetic_energy": "O 89%", "motion": "turns MoO₄ groups"}, {"frequency_cm-1": 110, "symmetry": "B3g", "relative_intensity": null, "raman_active": true, "kinetic_energy": "O 80%", "motion": "turns MoO₄ groups"}, {"frequency_cm-1": 112, "symmetry": "Au", "relative_intensity": null, "raman_active": false, "kinetic_energy": "O 79%, Mo 16%", "motion": "turns MoO₄ groups"}, {"frequency_cm-1": 112, "symmetry": "B2u (∥ b)", "relative_intensity": 0, "raman_active": false, "kinetic_energy": "O 86%", "motion": "turns MoO₄ groups"}, {"frequency_cm-1": 125, "symmetry": "B3g", "relative_intensity": null, "raman_active": true, "kinetic_energy": "O 79%, Mo 17%", "motion": "turns MoO₄ groups"}, {"frequency_cm-1": 128, "symmetry": "B1u (∥ c)", "relative_intensity": 0, "raman_active": false, "kinetic_energy": "O 91%", "motion": "turns MoO₄ groups"}, {"frequency_cm-1": 129, "symmetry": "Ag", "relative_intensity": null, "raman_active": true, "kinetic_energy": "O 89%", "motion": "turns MoO₄ groups"}, {"frequency_cm-1": 130, "symmetry": "B1u (∥ c)", "relative_intensity": 0, "raman_active": false, "kinetic_energy": "O 72%, Mo 26%"}, {"frequency_cm-1": 132, "symmetry": "B3u (∥ a)", "relative_intensity": 0, "raman_active": false, "kinetic_energy": "O 92%", "motion": "turns MoO₄ groups"}, {"frequency_cm-1": 134, "symmetry": "B3g", "relative_intensity": null, "raman_active": true, "kinetic_energy": "O 75%, Mo 15%", "motion": "turns MoO₄ groups"}, {"frequency_cm-1": 138, "symmetry": "B3u (∥ a)", "relative_intensity": 0, "raman_active": false, "kinetic_energy": "O 84%", "motion": "turns MoO₄ groups"}, {"frequency_cm-1": 138, "symmetry": "B1u (∥ c)", "relative_intensity": 2, "raman_active": false, "kinetic_energy": "O 77%", "motion": "turns MoO₄ groups"}, {"frequency_cm-1": 140, "symmetry": "Au", "relative_intensity": null, "raman_active": false, "kinetic_energy": "O 83%", "motion": "turns MoO₄ groups"}, {"frequency_cm-1": 140, "symmetry": "B1g", "relative_intensity": null, "raman_active": true, "kinetic_energy": "O 60%, Mo 38%", "motion": "shifts MoO₄ groups"}, {"frequency_cm-1": 145, "symmetry": "B3u (∥ a)", "relative_intensity": 0, "raman_active": false, "kinetic_energy": "O 78%", "motion": "turns MoO₄ groups"}, {"frequency_cm-1": 146, "symmetry": "B2u (∥ b)", "relative_intensity": 1, "raman_active": false, "kinetic_energy": "O 82%", "motion": "turns MoO₄ groups"}, {"frequency_cm-1": 169, "symmetry": "B1g", "relative_intensity": null, "raman_active": true, "kinetic_energy": "O 46%, Y 46%"}, {"frequency_cm-1": 170, "symmetry": "B1u (∥ c)", "relative_intensity": 0, "raman_active": false, "kinetic_energy": "Y 47%, O 45%"}, {"frequency_cm-1": 171, "symmetry": "B2g", "relative_intensity": null, "raman_active": true, "kinetic_energy": "O 39%, Y 31%, Mo 30%", "motion": "shifts MoO₄ groups"}, {"frequency_cm-1": 172, "symmetry": "B2u (∥ b)", "relative_intensity": 0, "raman_active": false, "kinetic_energy": "O 56%, Mo 37%", "motion": "shifts MoO₄ groups"}, {"frequency_cm-1": 179, "symmetry": "B2u (∥ b)", "relative_intensity": 0, "raman_active": false, "kinetic_energy": "Y 74%, O 22%"}, {"frequency_cm-1": 184, "symmetry": "B3u (∥ a)", "relative_intensity": 0, "raman_active": false, "kinetic_energy": "O 55%, Y 30%"}, {"frequency_cm-1": 185, "symmetry": "Ag", "relative_intensity": null, "raman_active": true, "kinetic_energy": "O 67%, Mo 25%"}, {"frequency_cm-1": 185, "symmetry": "B3g", "relative_intensity": null, "raman_active": true, "kinetic_energy": "Y 71%, O 26%"}, {"frequency_cm-1": 187, "symmetry": "B1g", "relative_intensity": null, "raman_active": true, "kinetic_energy": "O 49%, Y 34%, Mo 17%"}, {"frequency_cm-1": 190, "symmetry": "B1u (∥ c)", "relative_intensity": 2, "raman_active": false, "kinetic_energy": "O 54%, Mo 31%, Y 16%"}, {"frequency_cm-1": 190, "symmetry": "B2g", "relative_intensity": null, "raman_active": true, "kinetic_energy": "O 61%, Mo 29%"}, {"frequency_cm-1": 193, "symmetry": "Au", "relative_intensity": null, "raman_active": false, "kinetic_energy": "O 46%, Y 30%, Mo 24%"}, {"frequency_cm-1": 194, "symmetry": "B3u (∥ a)", "relative_intensity": 0, "raman_active": false, "kinetic_energy": "Y 50%, O 31%, Mo 19%"}, {"frequency_cm-1": 195, "symmetry": "B2g", "relative_intensity": null, "raman_active": true, "kinetic_energy": "Y 52%, O 27%, Mo 20%"}, {"frequency_cm-1": 197, "symmetry": "B1u (∥ c)", "relative_intensity": 1, "raman_active": false, "kinetic_energy": "O 62%, Y 24%"}, {"frequency_cm-1": 200, "symmetry": "B2u (∥ b)", "relative_intensity": 2, "raman_active": false, "kinetic_energy": "O 60%, Mo 26%"}, {"frequency_cm-1": 202, "symmetry": "Ag", "relative_intensity": null, "raman_active": true, "kinetic_energy": "Y 76%, O 19%"}, {"frequency_cm-1": 202, "symmetry": "B1g", "relative_intensity": null, "raman_active": true, "kinetic_energy": "O 64%, Mo 29%"}, {"frequency_cm-1": 206, "symmetry": "B3g", "relative_intensity": null, "raman_active": true, "kinetic_energy": "O 64%, Mo 32%"}, {"frequency_cm-1": 209, "symmetry": "B1g", "relative_intensity": null, "raman_active": true, "kinetic_energy": "Y 65%, O 33%"}, {"frequency_cm-1": 209, "symmetry": "Au", "relative_intensity": null, "raman_active": false, "kinetic_energy": "Y 48%, O 42%"}, {"frequency_cm-1": 210, "symmetry": "B2g", "relative_intensity": null, "raman_active": true, "kinetic_energy": "Y 65%, O 29%"}, {"frequency_cm-1": 218, "symmetry": "B1u (∥ c)", "relative_intensity": 0, "raman_active": false, "kinetic_energy": "Y 69%, O 24%"}, {"frequency_cm-1": 221, "symmetry": "B2u (∥ b)", "relative_intensity": 0, "raman_active": false, "kinetic_energy": "Y 64%, O 31%"}, {"frequency_cm-1": 222, "symmetry": "B3g", "relative_intensity": null, "raman_active": true, "kinetic_energy": "Y 54%, O 34%"}, {"frequency_cm-1": 223, "symmetry": "Ag", "relative_intensity": null, "raman_active": true, "kinetic_energy": "Y 54%, O 34%"}, {"frequency_cm-1": 223, "symmetry": "B3u (∥ a)", "relative_intensity": 17, "raman_active": false, "kinetic_energy": "Y 57%, O 30%"}, {"frequency_cm-1": 223, "symmetry": "Au", "relative_intensity": null, "raman_active": false, "kinetic_energy": "Y 57%, O 29%"}, {"frequency_cm-1": 233, "symmetry": "Au", "relative_intensity": null, "raman_active": false, "kinetic_energy": "O 44%, Y 43%"}, {"frequency_cm-1": 235, "symmetry": "B3u (∥ a)", "relative_intensity": 0, "raman_active": false, "kinetic_energy": "O 48%, Y 40%"}, {"frequency_cm-1": 236, "symmetry": "Ag", "relative_intensity": null, "raman_active": true, "kinetic_energy": "Y 47%, O 41%"}, {"frequency_cm-1": 236, "symmetry": "B2u (∥ b)", "relative_intensity": 14, "raman_active": false, "kinetic_energy": "Y 45%, O 43%"}, {"frequency_cm-1": 237, "symmetry": "B3g", "relative_intensity": null, "raman_active": true, "kinetic_energy": "Y 48%, O 35%, Mo 17%"}, {"frequency_cm-1": 238, "symmetry": "B1g", "relative_intensity": null, "raman_active": true, "kinetic_energy": "Y 48%, O 37%"}, {"frequency_cm-1": 239, "symmetry": "B1u (∥ c)", "relative_intensity": 14, "raman_active": false, "kinetic_energy": "O 46%, Y 40%"}, {"frequency_cm-1": 240, "symmetry": "B2g", "relative_intensity": null, "raman_active": true, "kinetic_energy": "Y 52%, O 35%"}, {"frequency_cm-1": 285, "symmetry": "Au", "relative_intensity": null, "raman_active": false, "kinetic_energy": "O 93%", "motion": "bends MoO₄ groups"}, {"frequency_cm-1": 286, "symmetry": "B2u (∥ b)", "relative_intensity": 1, "raman_active": false, "kinetic_energy": "O 95%", "motion": "bends MoO₄ groups"}, {"frequency_cm-1": 292, "symmetry": "B1u (∥ c)", "relative_intensity": 1, "raman_active": false, "kinetic_energy": "O 90%", "motion": "bends MoO₄ groups"}, {"frequency_cm-1": 293, "symmetry": "B3u (∥ a)", "relative_intensity": 0, "raman_active": false, "kinetic_energy": "O 81%, Mo 19%", "motion": "bends MoO₄ groups"}, {"frequency_cm-1": 298, "symmetry": "Ag", "relative_intensity": null, "raman_active": true, "kinetic_energy": "O 82%, Mo 17%", "motion": "bends MoO₄ groups"}, {"frequency_cm-1": 300, "symmetry": "B3u (∥ a)", "relative_intensity": 0, "raman_active": false, "kinetic_energy": "O 84%", "motion": "bends MoO₄ groups"}, {"frequency_cm-1": 300, "symmetry": "B3g", "relative_intensity": null, "raman_active": true, "kinetic_energy": "O 82%, Mo 15%", "motion": "bends MoO₄ groups"}, {"frequency_cm-1": 300, "symmetry": "B1u (∥ c)", "relative_intensity": 0, "raman_active": false, "kinetic_energy": "O 76%, Mo 23%", "motion": "bends MoO₄ groups"}, {"frequency_cm-1": 301, "symmetry": "B2u (∥ b)", "relative_intensity": 0, "raman_active": false, "kinetic_energy": "O 82%, Mo 17%", "motion": "bends MoO₄ groups"}, {"frequency_cm-1": 302, "symmetry": "Ag", "relative_intensity": null, "raman_active": true, "kinetic_energy": "O 82%, Mo 15%", "motion": "bends MoO₄ groups"}, {"frequency_cm-1": 302, "symmetry": "B1g", "relative_intensity": null, "raman_active": true, "kinetic_energy": "O 77%, Mo 22%", "motion": "bends MoO₄ groups"}, {"frequency_cm-1": 304, "symmetry": "Au", "relative_intensity": null, "raman_active": false, "kinetic_energy": "O 85%", "motion": "bends MoO₄ groups"}, {"frequency_cm-1": 304, "symmetry": "B2g", "relative_intensity": null, "raman_active": true, "kinetic_energy": "O 79%, Mo 17%", "motion": "bends MoO₄ groups"}, {"frequency_cm-1": 306, "symmetry": "B1u (∥ c)", "relative_intensity": 2, "raman_active": false, "kinetic_energy": "O 89%", "motion": "bends MoO₄ groups"}, {"frequency_cm-1": 309, "symmetry": "B3u (∥ a)", "relative_intensity": 0, "raman_active": false, "kinetic_energy": "O 89%", "motion": "bends MoO₄ groups"}, {"frequency_cm-1": 310, "symmetry": "Au", "relative_intensity": null, "raman_active": false, "kinetic_energy": "O 86%", "motion": "bends MoO₄ groups"}, {"frequency_cm-1": 310, "symmetry": "Ag", "relative_intensity": null, "raman_active": true, "kinetic_energy": "O 95%", "motion": "bends MoO₄ groups"}, {"frequency_cm-1": 311, "symmetry": "B3g", "relative_intensity": null, "raman_active": true, "kinetic_energy": "O 78%, Mo 21%", "motion": "bends MoO₄ groups"}, {"frequency_cm-1": 311, "symmetry": "B2g", "relative_intensity": null, "raman_active": true, "kinetic_energy": "O 90%", "motion": "bends MoO₄ groups"}, {"frequency_cm-1": 312, "symmetry": "B1u (∥ c)", "relative_intensity": 0, "raman_active": false, "kinetic_energy": "O 77%, Mo 22%", "motion": "bends MoO₄ groups"}, {"frequency_cm-1": 314, "symmetry": "Au", "relative_intensity": null, "raman_active": false, "kinetic_energy": "O 88%", "motion": "bends MoO₄ groups"}, {"frequency_cm-1": 316, "symmetry": "B2g", "relative_intensity": null, "raman_active": true, "kinetic_energy": "O 94%", "motion": "bends MoO₄ groups"}, {"frequency_cm-1": 316, "symmetry": "B1g", "relative_intensity": null, "raman_active": true, "kinetic_energy": "O 77%, Mo 22%", "motion": "bends MoO₄ groups"}, {"frequency_cm-1": 316, "symmetry": "B2u (∥ b)", "relative_intensity": 0, "raman_active": false, "kinetic_energy": "O 87%", "motion": "bends MoO₄ groups"}, {"frequency_cm-1": 317, "symmetry": "B3u (∥ a)", "relative_intensity": 0, "raman_active": false, "kinetic_energy": "O 80%, Mo 17%", "motion": "bends MoO₄ groups"}, {"frequency_cm-1": 317, "symmetry": "B2u (∥ b)", "relative_intensity": 0, "raman_active": false, "kinetic_energy": "O 81%, Mo 16%", "motion": "bends MoO₄ groups"}, {"frequency_cm-1": 318, "symmetry": "B3g", "relative_intensity": null, "raman_active": true, "kinetic_energy": "O 84%", "motion": "bends MoO₄ groups"}, {"frequency_cm-1": 319, "symmetry": "Ag", "relative_intensity": null, "raman_active": true, "kinetic_energy": "O 93%", "motion": "bends MoO₄ groups"}, {"frequency_cm-1": 319, "symmetry": "B3g", "relative_intensity": null, "raman_active": true, "kinetic_energy": "O 80%, Mo 17%", "motion": "bends MoO₄ groups"}, {"frequency_cm-1": 320, "symmetry": "B2g", "relative_intensity": null, "raman_active": true, "kinetic_energy": "O 98%", "motion": "bends MoO₄ groups"}, {"frequency_cm-1": 321, "symmetry": "B1g", "relative_intensity": null, "raman_active": true, "kinetic_energy": "O 84%, Mo 16%", "motion": "bends MoO₄ groups"}, {"frequency_cm-1": 323, "symmetry": "B1g", "relative_intensity": null, "raman_active": true, "kinetic_energy": "O 95%", "motion": "bends MoO₄ groups"}, {"frequency_cm-1": 325, "symmetry": "Au", "relative_intensity": null, "raman_active": false, "kinetic_energy": "O 80%, Mo 16%", "motion": "bends MoO₄ groups"}, {"frequency_cm-1": 327, "symmetry": "B2u (∥ b)", "relative_intensity": 2, "raman_active": false, "kinetic_energy": "O 90%", "motion": "bends MoO₄ groups"}, {"frequency_cm-1": 327, "symmetry": "Ag", "relative_intensity": null, "raman_active": true, "kinetic_energy": "O 83%", "motion": "bends MoO₄ groups"}, {"frequency_cm-1": 328, "symmetry": "B3g", "relative_intensity": null, "raman_active": true, "kinetic_energy": "O 95%", "motion": "bends MoO₄ groups"}, {"frequency_cm-1": 328, "symmetry": "B1g", "relative_intensity": null, "raman_active": true, "kinetic_energy": "O 82%", "motion": "bends MoO₄ groups"}, {"frequency_cm-1": 329, "symmetry": "B2g", "relative_intensity": null, "raman_active": true, "kinetic_energy": "O 81%", "motion": "bends MoO₄ groups"}, {"frequency_cm-1": 333, "symmetry": "Au", "relative_intensity": null, "raman_active": false, "kinetic_energy": "O 92%", "motion": "bends MoO₄ groups"}, {"frequency_cm-1": 333, "symmetry": "B2u (∥ b)", "relative_intensity": 0, "raman_active": false, "kinetic_energy": "O 81%, Mo 16%", "motion": "bends MoO₄ groups"}, {"frequency_cm-1": 334, "symmetry": "B3u (∥ a)", "relative_intensity": 0, "raman_active": false, "kinetic_energy": "O 86%", "motion": "bends MoO₄ groups"}, {"frequency_cm-1": 337, "symmetry": "Ag", "relative_intensity": null, "raman_active": true, "kinetic_energy": "O 94%", "motion": "bends MoO₄ groups"}, {"frequency_cm-1": 337, "symmetry": "B1u (∥ c)", "relative_intensity": 0, "raman_active": false, "kinetic_energy": "O 77%", "motion": "bends MoO₄ groups"}, {"frequency_cm-1": 338, "symmetry": "B2g", "relative_intensity": null, "raman_active": true, "kinetic_energy": "O 90%", "motion": "bends MoO₄ groups"}, {"frequency_cm-1": 342, "symmetry": "Ag", "relative_intensity": null, "raman_active": true, "kinetic_energy": "O 86%", "motion": "bends MoO₄ groups"}, {"frequency_cm-1": 342, "symmetry": "B2u (∥ b)", "relative_intensity": 0, "raman_active": false, "kinetic_energy": "O 87%", "motion": "bends MoO₄ groups"}, {"frequency_cm-1": 345, "symmetry": "B2g", "relative_intensity": null, "raman_active": true, "kinetic_energy": "O 85%", "motion": "bends MoO₄ groups"}, {"frequency_cm-1": 345, "symmetry": "Au", "relative_intensity": null, "raman_active": false, "kinetic_energy": "O 91%", "motion": "bends MoO₄ groups"}, {"frequency_cm-1": 352, "symmetry": "B1g", "relative_intensity": null, "raman_active": true, "kinetic_energy": "O 76%, Mo 20%", "motion": "bends MoO₄ groups"}, {"frequency_cm-1": 354, "symmetry": "B3g", "relative_intensity": null, "raman_active": true, "kinetic_energy": "O 80%, Mo 19%", "motion": "bends MoO₄ groups"}, {"frequency_cm-1": 357, "symmetry": "B1u (∥ c)", "relative_intensity": 0, "raman_active": false, "kinetic_energy": "O 76%, Mo 18%", "motion": "bends MoO₄ groups"}, {"frequency_cm-1": 358, "symmetry": "Ag", "relative_intensity": null, "raman_active": true, "kinetic_energy": "O 81%", "motion": "bends MoO₄ groups"}, {"frequency_cm-1": 363, "symmetry": "B3u (∥ a)", "relative_intensity": 0, "raman_active": false, "kinetic_energy": "O 77%, Mo 19%", "motion": "bends MoO₄ groups"}, {"frequency_cm-1": 364, "symmetry": "B1g", "relative_intensity": null, "raman_active": true, "kinetic_energy": "O 82%, Mo 16%", "motion": "bends MoO₄ groups"}, {"frequency_cm-1": 370, "symmetry": "B2u (∥ b)", "relative_intensity": 0, "raman_active": false, "kinetic_energy": "O 80%", "motion": "bends MoO₄ groups"}, {"frequency_cm-1": 371, "symmetry": "Au", "relative_intensity": null, "raman_active": false, "kinetic_energy": "O 77%, Mo 20%", "motion": "bends MoO₄ groups"}, {"frequency_cm-1": 374, "symmetry": "B3u (∥ a)", "relative_intensity": 3, "raman_active": false, "kinetic_energy": "O 74%, Mo 24%", "motion": "bends MoO₄ groups"}, {"frequency_cm-1": 375, "symmetry": "B3g", "relative_intensity": null, "raman_active": true, "kinetic_energy": "O 78%, Mo 17%", "motion": "bends MoO₄ groups"}, {"frequency_cm-1": 375, "symmetry": "B2g", "relative_intensity": null, "raman_active": true, "kinetic_energy": "O 74%, Mo 16%", "motion": "bends MoO₄ groups"}, {"frequency_cm-1": 375, "symmetry": "B1u (∥ c)", "relative_intensity": 0, "raman_active": false, "kinetic_energy": "O 78%, Mo 21%", "motion": "bends MoO₄ groups"}, {"frequency_cm-1": 827, "symmetry": "B1u (∥ c)", "relative_intensity": 54, "raman_active": false, "kinetic_energy": "O 79%, Mo 21%", "motion": "stretches Mo–O antisymmetrically"}, {"frequency_cm-1": 829, "symmetry": "Ag", "relative_intensity": null, "raman_active": true, "kinetic_energy": "O 80%, Mo 20%", "motion": "stretches Mo–O antisymmetrically"}, {"frequency_cm-1": 830, "symmetry": "B1u (∥ c)", "relative_intensity": 4, "raman_active": false, "kinetic_energy": "O 80%, Mo 20%", "motion": "stretches Mo–O antisymmetrically"}, {"frequency_cm-1": 830, "symmetry": "Ag", "relative_intensity": null, "raman_active": true, "kinetic_energy": "O 80%, Mo 20%", "motion": "stretches Mo–O antisymmetrically"}, {"frequency_cm-1": 830, "symmetry": "B3g", "relative_intensity": null, "raman_active": true, "kinetic_energy": "O 79%, Mo 20%", "motion": "stretches Mo–O antisymmetrically"}, {"frequency_cm-1": 831, "symmetry": "B1g", "relative_intensity": null, "raman_active": true, "kinetic_energy": "O 80%, Mo 20%", "motion": "stretches Mo–O antisymmetrically"}, {"frequency_cm-1": 831, "symmetry": "B3u (∥ a)", "relative_intensity": 72, "raman_active": false, "kinetic_energy": "O 80%, Mo 20%", "motion": "stretches Mo–O antisymmetrically"}, {"frequency_cm-1": 831, "symmetry": "B2u (∥ b)", "relative_intensity": 100, "raman_active": false, "kinetic_energy": "O 79%, Mo 21%", "motion": "stretches Mo–O antisymmetrically"}, {"frequency_cm-1": 832, "symmetry": "B2g", "relative_intensity": null, "raman_active": true, "kinetic_energy": "O 80%, Mo 20%", "motion": "stretches Mo–O antisymmetrically"}, {"frequency_cm-1": 832, "symmetry": "B3g", "relative_intensity": null, "raman_active": true, "kinetic_energy": "O 80%, Mo 20%", "motion": "stretches Mo–O antisymmetrically"}, {"frequency_cm-1": 833, "symmetry": "B1g", "relative_intensity": null, "raman_active": true, "kinetic_energy": "O 80%, Mo 20%", "motion": "stretches Mo–O antisymmetrically"}, {"frequency_cm-1": 834, "symmetry": "B3u (∥ a)", "relative_intensity": 23, "raman_active": false, "kinetic_energy": "O 79%, Mo 21%", "motion": "stretches Mo–O antisymmetrically"}, {"frequency_cm-1": 834, "symmetry": "B1u (∥ c)", "relative_intensity": 50, "raman_active": false, "kinetic_energy": "O 80%, Mo 20%", "motion": "stretches Mo–O antisymmetrically"}, {"frequency_cm-1": 834, "symmetry": "B3u (∥ a)", "relative_intensity": 4, "raman_active": false, "kinetic_energy": "O 80%, Mo 20%", "motion": "stretches Mo–O antisymmetrically"}, {"frequency_cm-1": 835, "symmetry": "Au", "relative_intensity": null, "raman_active": false, "kinetic_energy": "O 79%, Mo 20%", "motion": "stretches Mo–O antisymmetrically"}, {"frequency_cm-1": 836, "symmetry": "B2u (∥ b)", "relative_intensity": 8, "raman_active": false, "kinetic_energy": "O 80%, Mo 20%", "motion": "stretches Mo–O antisymmetrically"}, {"frequency_cm-1": 836, "symmetry": "Au", "relative_intensity": null, "raman_active": false, "kinetic_energy": "O 79%, Mo 21%", "motion": "stretches Mo–O antisymmetrically"}, {"frequency_cm-1": 836, "symmetry": "Ag", "relative_intensity": null, "raman_active": true, "kinetic_energy": "O 79%, Mo 21%", "motion": "stretches Mo–O antisymmetrically"}, {"frequency_cm-1": 838, "symmetry": "B3g", "relative_intensity": null, "raman_active": true, "kinetic_energy": "O 80%, Mo 20%", "motion": "stretches Mo–O antisymmetrically"}, {"frequency_cm-1": 838, "symmetry": "B1u (∥ c)", "relative_intensity": 0, "raman_active": false, "kinetic_energy": "O 80%, Mo 20%", "motion": "stretches Mo–O antisymmetrically"}, {"frequency_cm-1": 838, "symmetry": "B2g", "relative_intensity": null, "raman_active": true, "kinetic_energy": "O 79%, Mo 21%", "motion": "stretches Mo–O antisymmetrically"}, {"frequency_cm-1": 838, "symmetry": "B1g", "relative_intensity": null, "raman_active": true, "kinetic_energy": "O 79%, Mo 21%", "motion": "stretches Mo–O antisymmetrically"}, {"frequency_cm-1": 840, "symmetry": "Au", "relative_intensity": null, "raman_active": false, "kinetic_energy": "O 80%, Mo 20%", "motion": "stretches Mo–O antisymmetrically"}, {"frequency_cm-1": 841, "symmetry": "B3g", "relative_intensity": null, "raman_active": true, "kinetic_energy": "O 79%, Mo 21%", "motion": "stretches Mo–O antisymmetrically"}, {"frequency_cm-1": 842, "symmetry": "B2g", "relative_intensity": null, "raman_active": true, "kinetic_energy": "O 79%, Mo 21%", "motion": "stretches Mo–O antisymmetrically"}, {"frequency_cm-1": 843, "symmetry": "B1g", "relative_intensity": null, "raman_active": true, "kinetic_energy": "O 79%, Mo 21%", "motion": "stretches Mo–O antisymmetrically"}, {"frequency_cm-1": 844, "symmetry": "B2u (∥ b)", "relative_intensity": 3, "raman_active": false, "kinetic_energy": "O 79%, Mo 21%", "motion": "stretches Mo–O antisymmetrically"}, {"frequency_cm-1": 844, "symmetry": "B3u (∥ a)", "relative_intensity": 0, "raman_active": false, "kinetic_energy": "O 79%, Mo 21%", "motion": "stretches Mo–O antisymmetrically"}, {"frequency_cm-1": 845, "symmetry": "Ag", "relative_intensity": null, "raman_active": true, "kinetic_energy": "O 79%, Mo 21%", "motion": "stretches Mo–O antisymmetrically"}, {"frequency_cm-1": 948, "symmetry": "B2g", "relative_intensity": null, "raman_active": true, "kinetic_energy": "O 85%", "motion": "stretches Mo–O antisymmetrically"}, {"frequency_cm-1": 962, "symmetry": "B3g", "relative_intensity": null, "raman_active": true, "kinetic_energy": "O 92%", "motion": "stretches Mo–O"}, {"frequency_cm-1": 966, "symmetry": "B3u (∥ a)", "relative_intensity": 2, "raman_active": false, "kinetic_energy": "O 90%", "motion": "stretches Mo–O"}, {"frequency_cm-1": 967, "symmetry": "Au", "relative_intensity": null, "raman_active": false, "kinetic_energy": "O 94%", "motion": "stretches Mo–O"}, {"frequency_cm-1": 969, "symmetry": "B1g", "relative_intensity": null, "raman_active": true, "kinetic_energy": "O 99%", "motion": "stretches Mo–O symmetrically"}, {"frequency_cm-1": 971, "symmetry": "B2u (∥ b)", "relative_intensity": 0, "raman_active": false, "kinetic_energy": "O 98%", "motion": "stretches Mo–O symmetrically"}, {"frequency_cm-1": 972, "symmetry": "B2u (∥ b)", "relative_intensity": 0, "raman_active": false, "kinetic_energy": "O 98%", "motion": "stretches Mo–O symmetrically"}, {"frequency_cm-1": 973, "symmetry": "Ag", "relative_intensity": null, "raman_active": true, "kinetic_energy": "O 99%", "motion": "stretches Mo–O symmetrically"}, {"frequency_cm-1": 973, "symmetry": "Au", "relative_intensity": null, "raman_active": false, "kinetic_energy": "O 99%", "motion": "stretches Mo–O symmetrically"}, {"frequency_cm-1": 973, "symmetry": "B1u (∥ c)", "relative_intensity": 0, "raman_active": false, "kinetic_energy": "O 99%", "motion": "stretches Mo–O symmetrically"}, {"frequency_cm-1": 973, "symmetry": "B2g", "relative_intensity": null, "raman_active": true, "kinetic_energy": "O 99%", "motion": "stretches Mo–O symmetrically"}, {"frequency_cm-1": 977, "symmetry": "B3u (∥ a)", "relative_intensity": 2, "raman_active": false, "kinetic_energy": "O 95%", "motion": "stretches Mo–O"}, {"frequency_cm-1": 986, "symmetry": "B1g", "relative_intensity": null, "raman_active": true, "kinetic_energy": "O 85%", "motion": "stretches Mo–O antisymmetrically"}, {"frequency_cm-1": 986, "symmetry": "B2g", "relative_intensity": null, "raman_active": true, "kinetic_energy": "O 98%", "motion": "stretches Mo–O"}, {"frequency_cm-1": 987, "symmetry": "Ag", "relative_intensity": null, "raman_active": true, "kinetic_energy": "O 100%", "motion": "stretches Mo–O symmetrically"}, {"frequency_cm-1": 989, "symmetry": "Au", "relative_intensity": null, "raman_active": false, "kinetic_energy": "O 90%", "motion": "stretches Mo–O"}, {"frequency_cm-1": 990, "symmetry": "B2u (∥ b)", "relative_intensity": 0, "raman_active": false, "kinetic_energy": "O 87%", "motion": "stretches Mo–O antisymmetrically"}, {"frequency_cm-1": 990, "symmetry": "B3g", "relative_intensity": null, "raman_active": true, "kinetic_energy": "O 92%", "motion": "stretches Mo–O"}, {"frequency_cm-1": 992, "symmetry": "B1u (∥ c)", "relative_intensity": 0, "raman_active": false, "kinetic_energy": "O 84%, Mo 15%", "motion": "stretches Mo–O antisymmetrically"}]}, "structure": {"cell": {"a": 13.981, "b": 10.019, "c": 10.128}, "sites": [["Y", "8d", 0.118, 0.2492, 0.0327], ["Mo", "4c", 0, 0.974, 0.25], ["Mo", "8d", 0.1434, 0.3924, 0.3838], ["O", "8d", 0.0329, 0.3214, 0.4286], ["O", "8d", 0.0606, 0.1273, 0.865], ["O", "8d", 0.0835, 0.0762, 0.1675], ["O", "8d", 0.1395, 0.4338, 0.9111], ["O", "8d", 0.1645, 0.361, 0.215], ["O", "8d", 0.2353, 0.3212, 0.4802]], "relaxed_in": "r²SCAN", "starting_structure": "a calculated one from the Materials Project"}, "ground_state": {"method": "r²SCAN", "program": "dft", "energy_above_hull_meV_per_atom": 8, "magnetic_order": "none"}, "notes_on_the_results": {"notes": ["The Born charges, as means over directions and each element's atoms, are 4.98 for Y, 3.98 for Mo and −1.82 for O. A line's dipole needn't follow from the mean Born charges, since their principal values run from −4.54 to −0.63 for O.", "The remaining notes are on the crystal's structure and ground state.", "The crystal lies 8 meV per atom above another structure of this formula, one built by analogy with a form of Sm₂Mo₃O₁₂, in space group C2/c."]}, "run_times": {"this_property": ["r²SCAN DFPT Γ-point phonons, permittivity and Born charges with their ground state (68 atoms, 8 k-points, further k-points of its own for the field's response): 13 s on one H100 GPU."]}}